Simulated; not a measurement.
{"formula": "La2FePtO6", "space_group": "P-1", "property": "phonon spectrum", "method": {"name": "harmonic phonons by finite displacements in r²SCAN+U", "program": "Our DFT code for the forces and phonopy 4.13 for the interpolation, with our own scripts for the force constants and sums", "known_error": "In our tests of r²SCAN, 11 of 136 crystals with a measured structure had an imaginary mode, and in 7 crystals whose lowest mode was at 20i to 73i cm⁻¹, VASP's lay within 9 cm⁻¹ of it."}, "notes": ["The force constants are from frozen waves at 8 distinct wavevectors, on a superlattice that is at least 11 Å across.", "The LO–TO splitting is from Born charges and ε∞ found by perturbation theory in our DFT code with PBEsol+U, on the crystal as relaxed in PBEsol+U, with a U of 3.5 eV on Fe, so the longitudinal modes and the highest frequency are less sure than the rest.", "The optical frequencies at Γ are without the shift of the longitudinal modes.", "The zone's boundary is listed only where a wave doubles the cell.", "The dispersion's lines are in the reciprocal axes of the conventional cell, and run from Γ up to the wave that doubles the primitive cell. A point with * is interpolated, which is least sure for the lowest branches, and can make a real mode imaginary. At ζ = 0 the longitudinal modes have their shift for that direction.", "A negative frequency is an imaginary one.", "Wavevectors q are in the reciprocal axes of the conventional cell.", "The values leave out spin–orbit coupling.", "The remaining notes are on the crystal's structure and ground state.", "In our tests on oxides, the gap in r²SCAN with a U missed measured ones by 0.5 eV on average, and was about as often too wide as too narrow.", "r²SCAN+U can choose the wrong magnetic order, or give one to a crystal that really has none."], "caution": "Some of these results are doubtful; see the notes after them.", "values": {"has_imaginary_modes": true, "most_imaginary_frequency_cm-1": -67, "most_imaginary_at": "q = (0, 0, 1/2)", "highest_frequency_cm-1": 684, "optical_frequencies_at_gamma_cm-1": [101, 107, 108, 129, 137, 149, 166, 187, 207, 230, 243, 257, 279, 300, 323, 327, 353, 358, 386, 389, 435, 534, 559, 568, 576, 610, 644], "highest_longitudinal_frequency_at_gamma_cm-1": 674, "frequencies_at_zone_boundary_cm-1": {"q = (0, 0, 1/2)": [-67, 63, 91, 107, 116, 121, 126, 126, 134, 154, 168, 205, 224, 261, 264, 297, 301, 316, 340, 372, 372, 414, 431, 447, 552, 569, 575, 579, 610, 651], "q = (0, 1/2, 0)": [43, 81, 88, 105, 106, 115, 126, 146, 154, 168, 201, 214, 218, 228, 249, 265, 293, 309, 329, 363, 371, 382, 457, 467, 524, 542, 573, 596, 658, 662], "q = (1/2, 0, 1/2)": [56, 65, 72, 101, 120, 126, 152, 160, 166, 170, 206, 228, 230, 248, 268, 305, 309, 314, 332, 356, 371, 395, 416, 431, 524, 544, 574, 599, 653, 658], "q = (0, 1/2, 1/2)": [63, 73, 81, 87, 103, 119, 127, 144, 158, 161, 166, 209, 234, 248, 253, 288, 291, 308, 311, 352, 354, 401, 454, 473, 530, 543, 583, 594, 655, 660], "q = (1/2, 0, 0)": [66, 70, 75, 87, 125, 127, 140, 144, 160, 170, 203, 212, 246, 250, 260, 288, 295, 313, 319, 351, 380, 400, 430, 444, 521, 543, 575, 594, 658, 659], "q = (1/2, 1/2, 0)": [75, 77, 83, 87, 114, 127, 136, 143, 150, 152, 208, 223, 238, 252, 255, 278, 316, 323, 332, 348, 379, 382, 435, 455, 538, 565, 576, 589, 611, 647], "q = (1/2, 1/2, 1/2)": [76, 77, 84, 85, 92, 130, 132, 152, 160, 174, 220, 222, 233, 249, 259, 275, 303, 304, 351, 353, 361, 393, 434, 468, 540, 563, 570, 585, 612, 655]}, "dispersion_cm-1": {"(ζ, 0, 0)": {"ζ = 0": [0, 0, 0, 101, 108, 127, 129, 149, 160, 166, 187, 214, 230, 243, 258, 290, 300, 323, 329, 353, 377, 386, 409, 435, 541, 559, 576, 591, 643, 644], "ζ = 1/4*": [39, 50, 77, 96, 116, 127, 132, 143, 154, 171, 187, 218, 234, 246, 256, 283, 308, 316, 323, 359, 377, 393, 422, 437, 529, 557, 570, 591, 647, 658], "ζ = 1/2": [66, 70, 75, 87, 125, 127, 140, 144, 160, 170, 203, 212, 246, 250, 260, 288, 295, 313, 319, 351, 380, 400, 430, 444, 521, 543, 575, 594, 658, 659]}, "(0, ζ, 0)": {"ζ = 0": [0, 0, 0, 101, 107, 108, 129, 142, 166, 175, 187, 209, 233, 243, 266, 279, 300, 323, 327, 353, 358, 386, 427, 454, 543, 559, 573, 576, 644, 653], "ζ = 1/4*": [29, 48, 84, 94, 111, 119, 135, 141, 157, 160, 180, 214, 232, 238, 255, 272, 300, 310, 330, 358, 368, 383, 441, 465, 530, 552, 567, 593, 653, 656], "ζ = 1/2": [43, 81, 88, 105, 106, 115, 126, 146, 154, 168, 201, 214, 218, 228, 249, 265, 293, 309, 329, 363, 371, 382, 457, 467, 524, 542, 573, 596, 658, 662]}, "(0, 0, ζ)": {"ζ = 0": [0, 0, 0, 101, 107, 108, 129, 149, 166, 168, 187, 210, 234, 247, 259, 282, 300, 323, 328, 353, 376, 386, 408, 435, 559, 568, 576, 595, 613, 644], "ζ = 1/4*": [-45, 44, 81, 89, 105, 107, 130, 147, 156, 166, 170, 204, 223, 251, 265, 286, 303, 316, 334, 362, 377, 402, 419, 442, 548, 565, 579, 584, 617, 653], "ζ = 1/2": [-67, 63, 91, 107, 116, 121, 126, 126, 134, 154, 168, 205, 224, 261, 264, 297, 301, 316, 340, 372, 372, 414, 431, 447, 552, 569, 575, 579, 610, 651]}}, "density_of_states": {"bin_width_cm-1": 40, "percent_of_modes": [1, 6, 11, 11, 6, 8, 8, 8, 6, 7, 3, 4, 0, 6, 8, 2, 4, 0], "percent_imaginary": 0.4}, "mean_frequency_cm-1": null, "zero_point_energy_meV_per_atom": null, "vibrational_entropy_J_per_K_mol_atoms": null, "isochoric_heat_capacity_J_per_K_mol_atoms": null}, "structure": {"cell": {"a": 5.555, "b": 5.676, "c": 5.589, "alpha": 119.85, "beta": 118, "gamma": 91.24}, "sites": [["La", "2i", 0.246, 0.7603, 0.4983], ["Fe", "1a", 0, 0, 0], ["Pt", "1e", 0.5, 0.5, 0], ["O", "2i", 0.1872, 0.2073, 0.8951], ["O", "2i", 0.2464, 0.3513, 0.5144], ["O", "2i", 0.3238, 0.815, 0.1184]], "relaxed_in": "r²SCAN+U (U = 2.5 eV on Fe)", "starting_structure": "a calculated one from the Alexandria database"}, "ground_state": {"method": "r²SCAN+U", "program": "our DFT code", "energy_above_hull_meV_per_atom": 82, "magnetic_order": "antiferromagnetic"}, "notes_on_the_results": {"notes": ["There are imaginary modes at 1 of the 8 wavevectors that were calculated. The lowest calculated mode is 67i cm⁻¹ at q = (0, 0, 1/2). It has 57% of its kinetic energy on La and 43% on O, and moves the atoms mostly along a. O moves furthest. So the crystal would distort at 0 K, unless zero-point motion prevents it. Heat can make such a structure stable, which harmonic phonons can't show.", "The sums over the modes don't count as values, since they need every mode to be real. With every imaginary mode, which is 0.4% of all, taken as a real one of the same size, the sums over the zone give a mean frequency of 302 cm⁻¹, a zero-point energy of 56.1 meV per atom, and at 298 K an entropy of 23.6 and a heat capacity of 20.3 J/(K·mol of atoms). The lowest gap in the spectrum runs from 478 to 520 cm⁻¹.", "The forces are those of its calculated antiferromagnetic order at 0 K."]}, "run_times": {"this_property": ["Our DFT code, r²SCAN+U single point, 151 runs (spin-polarised): from 37 s (20 atoms, 96 k-points) to 7.4 min (40 atoms, 48 k-points) on 16 vCPUs, summing to 4.2 h.", "Our DFT code, PBEsol+U single point, 4 runs (20 atoms, spin-polarised): from 12 s (24 k-points, light settings) to 26 s (32 k-points) on 4 vCPUs (AMD EPYC), summing to 75 s.", "Our DFT code, PBEsol+U search for the lowest filling of the orbitals, 2 runs (20 atoms, 12 k-points, spin-polarised, light settings): 27 to 36 s each on 4 vCPUs.", "Our DFT code, PBEsol+U relaxation, 2 runs (20 atoms, spin-polarised): 27 s (32 k-points, 9 steps) and 33 s (168 k-points, 2 steps) on 16 vCPUs (AMD EPYC).", "Our DFT code, PBEsol+U single point with band energies, 3 runs (20 atoms, 168 k-points, spin-polarised): from 22 s (bands at 23 k-points) to 33 s (bands at 155 k-points) on 16 vCPUs (AMD EPYC), summing to 84 s.", "Our DFT code, PBEsol+U DFPT permittivity and Born charges with their ground state (20 atoms, 75 k-points, further k-points of its own for the field's response, spin-polarised): 4.7 min on 16 vCPUs (AMD EPYC).", "phonopy, phonon spectrum and thermal properties from given force constants (10 atoms): 5 s on 4 vCPUs (Intel Xeon).", "phonopy, phonon density of states from given force constants (10 atoms): 3 s on 4 vCPUs (Intel Xeon).", "phonopy, phonon dispersion from given force constants (10 atoms): 2 s on 4 vCPUs (Intel Xeon).", "Together these used 69 vCPU-hours."]}}